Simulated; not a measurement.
{"formula": "LaPdSb", "space_group": "F-43m", "property": "orbital make-up of the electronic states", "method": {"name": "r²SCAN+rVV10, with Löwdin's projections of the states", "program": "our DFT code", "known_error": "In our tests on 61 crystals, our DFT code and VASP agreed within 0.05 eV on a centre and 1 point on a share nine times in ten, but another choice of orbitals often changes a share by 10 to 60% of itself, and typically moves a centre by 0.1 eV, or by 0.3 for an early metal's d and 0.7 for a metal's p."}, "notes": ["Our DFT code projects the states on free atoms' orbitals, made orthogonal by Löwdin's method, and our own script averages over energy, so counts and shares are approximate.", "A shell's centre is the mean energy of the middle 80% of its filled states, over all its element's atoms, and its marks are the means around their 10% and 90% points. Its count includes its share of the bonds, so a formally empty shell has one too.", "Energies are from the valence-band top, and states are counted down to −12 eV, or −17 for La 5d, Sb 5s and Sb 5p. A shell may have gaps between its marks, so its centre is a mean and needn't be a level. Weight in a distant band can pull a mark far out, and the centre too.", "The shares of the highest filled and the lowest empty state are means over any states that are degenerate with them. Those within 0.3 eV can differ, since a flatter band nearby can outweigh that state.", "The rest of the states lies in shells that aren't named, such as most elements' outer s, or in no orbital, as between the atoms. Most metals' empty p shells aren't projected on, so their neighbours' counts and shares take in part of that weight.", "The d shell of La is wide enough to take in part of the neighbours' states, so its weight in the filled states can be too high.", "The f shell of La is empty in the free atom, so its count is mixed in from other states, and its weight in the filled states depends much on the projection.", "r²SCAN puts the empty f levels of La too low, so their share of the lowest empty states can be too high.", "These states are calculated without spin–orbit coupling, which would split Sb 5p.", "The remaining notes are on the crystal's structure and ground state.", "Without spin–orbit coupling, a narrow gap in r²SCAN+rVV10 of a compound of Sb, Te, Hg or Tl can be too wide as well as too narrow."], "caution": "The crystal's structure or ground state is in some doubt; see the notes after the results.", "structure": {"cell": {"a": 6.798}, "sites": [["La", "4a", 0, 0, 0], ["Pd", "4c", 0.25, 0.25, 0.25], ["Sb", "4b", 0.5, 0.5, 0.5]], "relaxed_in": "r²SCAN+rVV10", "starting_structure": "a calculated one from the Alexandria database"}, "values": {"filled_shells": {"La 5d": {"electrons_per_atom": 2.2, "centre_eV": -2.43, "lower_mark_eV": null, "upper_mark_eV": -0.8}, "La 4f": {"electrons_per_atom": 0.2, "centre_eV": -2.37, "lower_mark_eV": -4.3, "upper_mark_eV": -0.8}, "Pd 4d": {"electrons_per_atom": 9.2, "centre_eV": -3.22, "lower_mark_eV": -4.1, "upper_mark_eV": -1.8}, "Sb 5s": {"electrons_per_atom": 1.5, "centre_eV": -9.31, "lower_mark_eV": -9.6, "upper_mark_eV": -6.4}, "Sb 5p": {"electrons_per_atom": 3.7, "centre_eV": -2.44, "lower_mark_eV": -4.2, "upper_mark_eV": -0.9}}, "shares_within_0.3_eV_of_the_valence_band_top_percent": {"La 5d": 43, "Sb 5p": 37, "Pd 4d": 9, "La 4f": 7, "the rest": 4}, "shares_within_0.3_eV_of_the_conduction_band_bottom_percent": {"La 5d": 54, "Sb 5p": 18, "Pd 4d": 18, "La 4f": 4, "the rest": 7}, "shares_of_the_highest_filled_state_percent": {"La 5d": 45, "Sb 5p": 35, "La 4f": 9, "Pd 4d": 6, "the rest": 4}, "shares_of_the_lowest_empty_state_percent": {"La 5d": 54, "Pd 4d": 21, "Sb 5p": 16, "La 4f": 2, "the rest": 7}}, "ground_state": {"method": "r²SCAN+rVV10", "program": "our DFT code", "energy_above_hull_meV_per_atom": 32, "magnetic_order": "none"}, "notes_on_the_results": {"notes": ["Part of La 5d lies far down, among the s bands, which pull its lower mark down to −6.5 eV, so that isn't given as a value.", "The remaining notes are on the crystal's structure and ground state.", "The crystal lies 32 meV per atom above another structure of this formula, one from the Materials Project in space group P6_3/mmc."]}, "run_times": {"this_property": ["Our DFT code, r²SCAN+rVV10 single point with density of states (3 atoms, 8×8×8 k-mesh, 14×14×14 k-mesh for the density of states): 15 s on 4 vCPUs (AMD EPYC)."]}}